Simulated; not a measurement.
{"step": "HCHO* → CH2* + O*", "face": "CsCl-type RuSi(110)", "about": "Part of a network of reactions for the thermal atomic layer deposition of RuSi on itself. The slab was cut from the crystal at rev-vdW-DF2's lattice (a = 2.931 Å), and is 6.3 Å thick, with its lowest 50% of atoms held and Ru and Si outermost. In rev-vdW-DF2 it had the lowest surface energy of 8 endings of 5 low-index faces that aren't polar, each in its smallest cell, at chemical potentials midway between those of the film's equilibria with its two neighbouring solids. In rev-vdW-DF2's tests of this slab with Cl, CO and an adatom, a finer k-mesh than the energies' moved an energy of adsorption by up to 0.03 eV (1.5%), a wider cell (where the site was the same) by 0.02 eV (1.1%), and more held layers by 0.04 eV (2.2%), where the percentages are of those energies' mean size. The film is taken to be this form of the crystal, though it may grow in another, or be amorphous.", "method": "Plane-wave PAW DFT in our DFT code. rev-vdW-DF2 made the structures and vibrations, from starts that learned potentials proposed, and r²SCAN+rVV10, optB88-vdW and RPBE are single points on those structures. optB88-vdW is close kin to rev-vdW-DF2, so their agreement shows little, and RPBE has no dispersion, so it binds large fragments too weakly. A star marks what is adsorbed. Each fragment is alone in its cell on a clean face, where a film that grows is crowded and rough. Energies are electronic, with no zero-point energy unless they say so. The slab is Ru32Si32, with its lowest 32 atoms held, in a cell of 0.97 nm² by 22.5 Å, with a dipole correction. Its k-mesh is 2×2 shifted for structures and 3×3 for energies, which are extrapolated from a Gaussian smearing of 0.2 eV. Each energy had a search for lower electronic states. rev-vdW-DF2's also tested for a magnet, and the other methods have spin only where it found one. Wavenumbers are with the slab held still, so by the reduced mass the stretch of a bond to one of its atoms is too low, by up to about half where that atom is much the lighter. Reactants and products are each at their lowest found, and apart, from runs that aren't among those timed here. Free molecules and solids were relaxed in rev-vdW-DF2 too, in cells and meshes of their own, and each method has one cutoff for them and the slab. Atoms count as bonded within 1.22 times the sum of their covalent radii plus 0.1 Å, and hollows of different stacking aren't told apart.", "search": "The learned potential PET-MAD began 18 scans and 40 guesses with the bonds half made, and refined the lowest, which it also tried at 24 other places. Another learned potential climbed from 32 copies of the lowest tops. DFT tried 2 of the lowest paths, and a lower one may exist. Moves between sites and conformers are taken to be faster than the step. One calculator jumped between all these structures, which is the likely cause of any warning on its trajectory's energy.", "known_errors": ["Against 15 barriers of small molecules on Ru, Rh, Ir and NiAl, derived from measurements (three are those of functionals that match molecular beams, one of them RPBE), the mean absolute error was 0.41 eV (46% of the mean size) in rev-vdW-DF2, 0.50 (55%) in r²SCAN+rVV10, 0.35 (39%) in optB88-vdW and 0.16 (18%) in RPBE. On average rev-vdW-DF2 put the 7 from the gas 0.56 eV (77%) too low, the 5 splittings on the surface 0.29 eV (31%) too low and the 3 recombinations 0.28 eV (22%) too high. In rev-vdW-DF2, 29 differences between them of over 0.2 eV (0.87 on average) were 58% off, and 86% had the right sign. So rev-vdW-DF2 missed our pass mark (0.2 eV and 25%, with differences under 50% off and 85% right in sign). RPBE met it. Trends between faces are barely tested. No measured case had a halogen, a precursor or a large ligand, or was on Mo or a silicide.", "A random 162 steps were searched again on PET-MAD alone, about three times as hard and from another seed. In rev-vdW-DF2 its top was over 0.1 eV lower (about 14% of a typical barrier) in 24, and that much higher in 11. Only 10 of the lower ones were converged saddles that lead to the products, and those were at most 0.5 eV lower.", "As a test of the program alone, VASP made r²SCAN+rVV10 single points on the same structures for 1099 steps of smaller fragments without spin. Its barriers differed from our DFT code's by a mean 0.004 eV (0.6% of their mean size), and by at most 0.03."], "outcome": "The top is a saddle that was converged on DFT's forces, with a negative curvature along its mode. DFT relaxations from its two sides gave the structures before and after it. Those could stop at 0.05 eV/Å, so either may be a shelf and no true minimum.", "top_above_the_reactants_eV": {"rev-vdW-DF2": 0.9, "r²SCAN+rVV10": 0.8, "optB88-vdW": 0.98, "RPBE": 1.07, "range": "0.27 eV, 29% of their mean size (0.18 eV without RPBE)"}, "top_above_the_free_molecule_eV": {"rev-vdW-DF2": -0.07, "r²SCAN+rVV10": -0.24, "optB88-vdW": -0.06, "RPBE": 0.72, "range": "0.96 eV, 352% of their mean size (0.18 eV without RPBE)", "signs": "differ, but only by RPBE's"}, "reaction_energy_eV": {"rev-vdW-DF2": -0.34, "r²SCAN+rVV10": -0.58, "optB88-vdW": -0.22, "RPBE": 0.07, "range": "0.65 eV, 215% of their mean size (0.36 eV without RPBE)", "signs": "differ, but only by RPBE's"}, "rates": {"about": "By transition-state theory, at kT/h over the highest in free energy of the top and the two sides, with no tunnelling, diffusion or count of equivalent paths. Where two fragments meet, a constant is per site, and is to be multiplied by both coverages. The adsorbate's atoms vibrate harmonically on a rigid slab, with imaginary modes and those under 50 cm⁻¹ raised to that, which understates the entropy of what is loosely bound.", "°C": [200, 300, 400], "forward": {"rev-vdW-DF2_zero_point_change_to_the_top_eV": -0.07, "rev-vdW-DF2_prefactor_over_the_top_at_300_°C_per_s": "5.3e+12", "log10_rate_constant_per_s": {"rev-vdW-DF2": [3.9, 5.4, 6.6], "r²SCAN+rVV10": [4.8, 6.2, 7.3], "optB88-vdW": [2.9, 4.7, 5.9], "RPBE": [2.0, 3.9, 5.3], "range": [2.8, 2.3, 2.0], "range_without_RPBE": [1.9, 1.5, 1.4]}}, "backward": {"rev-vdW-DF2_zero_point_change_to_the_top_eV": 0.02, "rev-vdW-DF2_prefactor_over_the_top_at_300_°C_per_s": "1.3e+13", "log10_rate_constant_per_s": {"rev-vdW-DF2": [-0.3, 2.1, 3.7], "r²SCAN+rVV10": [-1.9, 0.7, 2.6], "optB88-vdW": [-0.1, 2.3, 3.9], "RPBE": [2.2, 4.1, 5.5], "range": [4.1, 3.4, 2.9], "range_without_RPBE": [1.8, 1.6, 1.3]}}, "from_the_gas": {"about": "Of an ideal gas that is trapped at every collision, and then either leaves or takes this step, on 15 sites a nm².", "collisions_per_site_and_s_at_10_Pa": [15000.0, 13000.0, 12000.0], "log10_chance_per_collision": {"rev-vdW-DF2": [-4.0, -4.0, -3.9], "r²SCAN+rVV10": [-2.1, -2.5, -2.6], "optB88-vdW": [-4.0, -4.0, -3.9], "RPBE": [-12.4, -10.9, -9.8], "range": [10.3, 8.4, 7.2], "range_without_RPBE": [1.9, 1.5, 1.3]}}}, "in_rev-vdW-DF2": {"apart": {"HCHO*": "C to 1 Ru and 1 Si; O to 1 Si", "CH2*": "C to 2 Ru and 1 Si; H to 1 Ru", "O*": "O to 2 Ru and 1 Si"}, "along_the_path": {"before": {"eV_against_the_top_on_the_structures_mesh": -0.84, "parting_C1–O4_Å": 1.44, "bonded": "C to 1 Ru and 1 Si; O to 1 Si"}, "top": {"eV_against_the_top_on_the_structures_mesh": 0.0, "parting_C1–O4_Å": 2.06, "bonded": "C to 1 Ru; O to 1 Ru and 1 Si"}, "after": {"eV_against_the_top_on_the_structures_mesh": -0.64, "parting_C1–O4_Å": 3.55, "bonded": "C to 1 Ru; O to 2 Ru and 1 Si"}}, "at_the_top": {"bonds_to_the_slab_Å": {"C1–Ru(s)": [2.03], "O4–Si(s)": [1.66], "O4–Ru(s)": [2.26]}, "own_bonds_Å": {"C1–H2": 1.1, "C1–H3": 1.1}, "bader_charge_e": -1.3, "bader_charges_e": {"C1": -0.17, "H2": 0.06, "H3": 0.06, "O4": -1.25}, "work_function_eV": {"clean": 5.14, "with_it": 4.98}, "d_band_centre_of_the_bonded_atoms_when_clean_eV": -1.33, "largest_move_of_a_slab_atom_Å": 0.2, "wavenumbers_cm-1": "353i 186 207 271 517 640 692 715 949 1366 2980 3066", "structure_Å": "C1 0.00 0.00 1.77; H2 -0.84 -0.38 2.36; H3 0.70 0.57 2.40; O4 -1.02 1.72 1.30; Ru(s) 0.59 -0.74 -0.02; Si(s) -0.06 1.64 -0.05; Ru(s) -2.78 1.71 -0.12"}}, "notes": ["No barrier was sought between the gas and its adsorbed state."], "run_times": ["a search for a fragment's poses with the learned potential PET-MAD (68 atoms): 143 s on 16 vCPUs (AMD EPYC).", "a search for a step's saddles with the learned potential PET-MAD (68 atoms): 383 s on 16 vCPUs (AMD EPYC).", "rev-vdW-DF2 search for a saddle and its ends in our DFT code, with the learned potential PET-MAD choosing the steps (68 atoms): 532 s on 16 vCPUs (AMD EPYC).", "rev-vdW-DF2 relaxation of a slab in our DFT code (64 atoms): 22 s on 16 vCPUs (AMD EPYC).", "rev-vdW-DF2 single point on a slab in our DFT code, with a search for lower electronic states, 3 runs (64 to 68 atoms): 13 to 215 s each on 16 vCPUs (AMD EPYC).", "r²SCAN+rVV10 single point on a slab in our DFT code, with a search for lower electronic states, 2 runs (64 to 68 atoms): 57 to 115 s each on 16 vCPUs (AMD EPYC).", "optB88-vdW single point on a slab in our DFT code, with a search for lower electronic states, 2 runs (64 to 68 atoms): 25 to 45 s each on 16 vCPUs (AMD EPYC).", "RPBE single point on a slab in our DFT code, with a search for lower electronic states, 2 runs (64 to 68 atoms): 15 to 29 s each on 16 vCPUs (AMD EPYC).", "searches for saddles and their ends with a learned potential, and not DFT (68 atoms): 20 s on one shared H100.", "rev-vdW-DF2 force constants of an adsorbate by finite differences in our DFT code (68 atoms): 280 s on 16 vCPUs (AMD EPYC)."]}